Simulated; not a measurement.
{"material": "amorphous Hf₄₇Zr₃₀Al₂₃ oxynitride with 31% N", "family": "amorphous high-κ oxides", "design": {"base": "Hf", "second": "Al", "second_percent": 23, "third": "Zr", "third_percent": 30, "fourth": null, "fourth_percent": 0, "nitrogen": 31}, "nominal_atomic_percent": {"Al": 8.74, "Hf": 17.86, "N": 19.22, "O": 42.78, "Zr": 11.4}, "method": "One cell of this glass, which learned potentials quenched from the melt and DFT then relaxed. One cell's values scatter about the glass's. Springs kept the hot anions from pairing. So fast a quench leaves more disorder than a real glass has, and the composition may really crystallise or unmix. VASP then calculated the cells in r²SCAN+rVV10 at one k-point, without spin. A cell counts as relaxed if no force is over 0.15 eV/Å. A learned potential proposes how the ions follow a strain or a field, and directions in which it slides are pinned. That can leave one cell's modulus a fifth too high. The moduli are Voigt's averages, an upper bound. Neighbours are counted within 1.32 times the cation's usual distance to its three nearest anions, and their means are over the cations. The mean bond length averages each kind of bond's median. The formation energy is from the elements' crystals and molecules, whose runs had their own cutoff and k-meshes, with no correction. The electrons' responses are plain r²SCAN's. The spectrum is of independent electrons on a finer mesh, with the empty bands raised by HSE06's shift. Tauc's line is fitted where α is 30,000 to 200,000 per cm, and no gap is given where it ends well below the cells' lowest transitions. The index is at 633 nm, from ε∞ in a finite field, with that spectrum's dispersion.", "check_against_measurements": {"summary": "Against measurements on dense films and bulk glasses of oxides and oxynitrides, this method's mean error, and its root-mean-square error in a change, were: density 1% low and 5% (45 cases); Young's modulus 18% low and 21% (29 cases); index 1% high and 3% (34 cases); dielectric constant κ 3% low and 37% (76 cases); Tauc gap 13% low and 23% (31 cases, and 1 with no value). Over amorphous materials of all sorts, they were 1% high and 2% for 50 bond lengths, and 1% high and 13% for 53 coordination numbers. No formation energy or thermal conductivity was compared.", "properties": {"density": {"bar": "met", "least_change_taken_as_resolved": "12%"}, "Young's modulus": {"bar": "missed, with an error in a change of 21% (23% among films), against a bar of 11% and 64% for predicting no change", "least_change_taken_as_resolved": "26%"}, "refractive index": {"bar": "missed, with an error in a change of 4.1% among films, against a bar of 3.5% and 19% for predicting no change", "least_change_taken_as_resolved": "7%"}, "dielectric constant κ": {"bar": "missed, with an error in a change of 37% (45% among films), against a bar of 15% and 90% for predicting no change", "least_change_taken_as_resolved": "57%"}, "Tauc gap": {"bar": "missed, with an error in a change of 23%, against a bar of 9% and 39% for predicting no change", "least_change_taken_as_resolved": "26%"}, "mean bond length": {"bar": "missed, with an error in a change of 2.7% among films, against a bar of 2% and 22% for predicting no change", "least_change_taken_as_resolved": "4%"}, "mean coordination number": {"bar": "missed, with an error in a change of 13% (15% among films), against a bar of 10% and 69% for predicting no change", "least_change_taken_as_resolved": "17%"}}}, "known_limit": "In the comparison with measurements, five of nine films with much La or Zr had a calculated κ of 1.6 to 1.8 times the measured one, though two of LaLuO₃ had a third too little. So a rise in κ that comes from adding either may not be real.", "atoms_in_the_cell": {"Al": 8, "Hf": 18, "N": 20, "O": 42, "Zr": 12}, "density_g_per_cm3": 7.188, "youngs_modulus_gpa": 158.138, "mean_coordination": 5.711, "mean_bond_length_angstrom": 2.097, "formation_energy_ev_per_atom": -2.924, "static_dielectric_constant": 22.587, "refractive_index": 2.268, "tauc_gap_ev": 3.691, "bulk_modulus_gpa": 133.627, "shear_modulus_gpa": 60.693, "electronic_dielectric_constant": 4.892, "hse06_gap_between_levels_at_gamma_ev": 3.783, "failures": [], "structure_from_the_learned_potential": {"cubic_cell_side_angstrom": 10.825, "positions_angstrom": {"Al": [[9.707, 2.221, 4.962], [4.585, 2.023, 6.648], [5.637, 3.541, 4.53], [9.652, 10.316, 5.694], [3.361, 10.331, 8.165], [9.541, 0.824, 8.543], [10.601, 3.518, 7.352], [9.595, 2.154, 1.708]], "Hf": [[7.863, 4.647, 7.117], [6.493, 5.192, 10.156], [4.157, 2.468, 0.979], [6.927, 8.296, 6.506], [8.411, 4.88, 2.883], [1.152, 1.334, 0.131], [6.891, 0.192, 4.798], [3.14, 5.739, 3.142], [6.688, 2.139, 9.624], [3.143, 9.823, 0.449], [0.811, 10.055, 3.111], [3.884, 0.883, 3.541], [6.398, 9.807, 9.614], [0.712, 7.647, 0.687], [1.296, 5.868, 8.408], [4.319, 8.723, 4.395], [9.175, 7.913, 3.738], [4.606, 5.714, 6.557]], "N": [[8.23, 9.174, 5.215], [3.038, 6.8, 7.513], [5.318, 1.974, 2.483], [10.091, 8.485, 10.216], [2.747, 0.84, 1.622], [2.14, 8.176, 10.113], [7.688, 3.781, 8.993], [10.536, 10.678, 7.269], [2.63, 10.118, 4.425], [10.468, 0.248, 10.041], [5.302, 3.537, 10.472], [5.35, 5.628, 8.486], [0.024, 3.115, 0.611], [2.84, 5.403, 9.873], [5.467, 1.754, 5.102], [10.22, 8.753, 2.17], [5.331, 9.992, 3.039], [2.359, 0.008, 9.662], [7.307, 9.498, 0.656], [7.535, 8.659, 8.408]], "O": [[0.237, 5.767, 10.392], [6.713, 4.342, 3.464], [9.996, 2.527, 8.662], [2.565, 2.782, 10.359], [1.493, 3.892, 7.939], [2.655, 1.988, 4.775], [7.759, 0.527, 8.913], [3.787, 3.679, 6.865], [5.426, 7.235, 5.575], [4.547, 7.329, 2.849], [7.969, 0.355, 3.126], [0.211, 7.659, 7.82], [2.789, 7.215, 4.606], [1.61, 4.64, 3.849], [1.972, 8.956, 1.826], [6.238, 4.332, 6.076], [3.288, 0.92, 7.112], [1.044, 5.711, 6.231], [10.675, 0.642, 1.814], [4.131, 4.641, 4.613], [2.124, 9.488, 7.149], [9.388, 2.964, 3.308], [9.18, 3.607, 6.087], [5.455, 0.724, 10.686], [9.975, 5.102, 8.149], [8.304, 4.434, 0.957], [9.64, 6.056, 3.955], [7.638, 7.081, 2.615], [0.084, 8.831, 4.838], [8.299, 6.154, 9.981], [1.681, 6.204, 1.76], [0.476, 2.515, 5.976], [3.345, 4.149, 1.787], [4.723, 9.293, 8.46], [5.486, 6.546, 0.366], [8.537, 1.022, 5.686], [5.334, 2.104, 8.207], [8.09, 6.6, 6.819], [4.821, 8.843, 0.062], [5.571, 9.742, 5.779], [8.179, 1.573, 0.721], [10.732, 0.54, 4.533]], "Zr": [[3.774, 3.806, 8.97], [3.958, 7.184, 9.465], [9.36, 9.99, 0.642], [9.503, 4.223, 10.088], [0.686, 9.561, 8.937], [1.605, 0.466, 5.939], [9.095, 7.376, 8.69], [2.046, 3.868, 5.522], [1.488, 7.68, 6.052], [6.574, 0.496, 1.731], [6.077, 7.996, 1.657], [1.666, 4.518, 0.579]]}}, "structure_relaxed_by_dft": {"cubic_cell_side_angstrom": 10.815, "positions_angstrom": {"Al": [[9.697, 2.222, 4.955], [4.574, 2.028, 6.65], [5.634, 3.527, 4.516], [9.639, 10.299, 5.687], [3.366, 10.332, 8.149], [9.536, 0.826, 8.533], [10.586, 3.534, 7.342], [9.575, 2.161, 1.708]], "Hf": [[7.845, 4.647, 7.109], [6.483, 5.198, 10.141], [4.172, 2.463, 0.975], [6.902, 8.29, 6.516], [8.409, 4.882, 2.885], [1.155, 1.339, 0.13], [6.885, 0.199, 4.795], [3.163, 5.734, 3.124], [6.682, 2.141, 9.625], [3.182, 9.837, 0.443], [0.794, 10.054, 3.091], [3.859, 0.869, 3.543], [6.395, 9.801, 9.597], [0.728, 7.64, 0.697], [1.299, 5.857, 8.406], [4.313, 8.704, 4.404], [9.17, 7.902, 3.741], [4.578, 5.708, 6.528]], "N": [[8.209, 9.168, 5.218], [3.018, 6.775, 7.505], [5.316, 1.97, 2.505], [10.104, 8.475, 10.21], [2.739, 0.845, 1.639], [2.163, 8.175, 10.105], [7.679, 3.778, 8.99], [10.529, 10.662, 7.264], [2.623, 10.087, 4.423], [10.469, 0.246, 10.025], [5.298, 3.539, 10.456], [5.348, 5.637, 8.463], [0.027, 3.116, 0.625], [2.835, 5.396, 9.869], [5.454, 1.746, 5.104], [10.211, 8.745, 2.17], [5.321, 9.97, 3.018], [2.368, 0.021, 9.654], [7.29, 9.496, 0.658], [7.531, 8.649, 8.414]], "O": [[0.248, 5.759, 10.394], [6.706, 4.351, 3.462], [9.985, 2.528, 8.649], [2.569, 2.781, 10.369], [1.475, 3.882, 7.972], [2.634, 1.966, 4.764], [7.763, 0.522, 8.922], [3.764, 3.676, 6.854], [5.427, 7.218, 5.556], [4.534, 7.324, 2.843], [7.972, 0.374, 3.126], [0.217, 7.644, 7.806], [2.801, 7.181, 4.62], [1.609, 4.623, 3.805], [1.953, 8.991, 1.784], [6.221, 4.316, 6.07], [3.271, 0.927, 7.098], [1.04, 5.675, 6.218], [10.649, 0.641, 1.803], [4.119, 4.619, 4.596], [2.131, 9.474, 7.142], [9.377, 2.962, 3.311], [9.156, 3.605, 6.08], [5.418, 0.731, 10.699], [9.948, 5.11, 8.14], [8.316, 4.409, 0.966], [9.656, 6.052, 3.952], [7.641, 7.06, 2.609], [0.075, 8.824, 4.839], [8.293, 6.146, 9.985], [1.703, 6.212, 1.766], [0.461, 2.525, 5.967], [3.378, 4.163, 1.778], [4.731, 9.298, 8.434], [5.459, 6.528, 0.377], [8.529, 1.023, 5.682], [5.334, 2.086, 8.202], [8.064, 6.608, 6.82], [4.842, 8.822, 0.043], [5.56, 9.739, 5.759], [8.161, 1.582, 0.709], [10.717, 0.544, 4.527]], "Zr": [[3.767, 3.8, 8.964], [3.966, 7.175, 9.473], [9.342, 9.978, 0.631], [9.499, 4.216, 10.082], [0.7, 9.555, 8.917], [1.596, 0.452, 5.939], [9.098, 7.361, 8.691], [2.03, 3.855, 5.48], [1.473, 7.653, 6.04], [6.566, 0.503, 1.74], [6.072, 7.986, 1.662], [1.677, 4.521, 0.597]]}}, "run_times": ["melt and quench on the learned potential PET-MAD-S 1.6 (with VASP's single points, to correct its pressure), 6 runs (100 atoms): 4,649 to 12,158 s each on 4 vCPUs (AMD EPYC, Intel Xeon).", "r²SCAN+rVV10 relaxation in VASP, 6 runs (100 atoms): 342 to 901 s each on 16 vCPUs (AMD EPYC).", "r²SCAN response to a field in VASP, 4 runs (100 atoms): 1,955 to 2,438 s each on 16 vCPUs (AMD EPYC).", "r²SCAN+rVV10 force constants in VASP, 4 runs (100 atoms): 433 to 1,125 s each on 16 vCPUs (AMD EPYC, Intel Xeon).", "r²SCAN+rVV10 elastic constants in VASP, 6 runs (100 atoms): 772 to 4,415 s each on 16 vCPUs (AMD EPYC).", "HSE06 levels in VASP, 4 runs (100 atoms): 177 to 411 s each on 16 vCPUs (AMD EPYC, Intel Xeon).", "r²SCAN optical spectrum in VASP, 4 runs (100 atoms): 512 to 1,227 s each on 16 vCPUs (AMD EPYC, Intel Xeon)."]}